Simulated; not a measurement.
{"formula": "Bi4Ti3O12", "space_group": "Pc", "property": "point defect", "of": {"defect": "V on Ti's site", "site": ["Ti", "2a", 0.5814, 0.2524, 0.3573]}, "method": {"name": "r²SCAN supercell at one k-point, searched from several starting structures in PBEsol, relaxed in VASP, given its energies by single points in our DFT code, corrected for its size, and set against HSE06's band edges", "program": "VASP 6.6.1 for the supercells' structures, with our DFT code for their energies, our DFT code for the band edges and the permittivity, and pydefect 0.10.1 for the correction", "known_error": "Twenty-nine levels of Ti to Cu, nearly all in tetrahedral semiconductors, were 0.2 eV from measured ones on average, but both in gaps of over 3.5 eV were 0.8 too high; formation energies were 0.5 eV off for Schottky and Frenkel pairs, nearly all in halides, and a like calculation of neutral oxygen vacancies was 0.8 eV off. All those tests but the oxygen vacancies' had VASP's energies for the supercells, and not our DFT code's. The cells weren't relaxed again in our DFT code, which would usually change the energies only slightly. A capture's relaxation and emission peak are more sensitive to that."}, "notes": ["The remaining notes are on the crystal's structure and ground state.", "With spin–orbit coupling a gap in r²SCAN is usually too narrow, so it needn't be nearer the real one than the gap without."], "caution": "Some of these results are doubtful; see the notes after them.", "values": {"host_band_gap_eV": 3.83, "stable_charges": [1, 0, -1, -2], "transition_levels": [{"charges": "+1/0", "above_valence_band_eV": 2.35, "below_conduction_band_eV": 1.49}, {"charges": "0/-1", "above_valence_band_eV": 2.96, "below_conduction_band_eV": 0.87}, {"charges": "-1/-2", "above_valence_band_eV": 3.36, "below_conduction_band_eV": 0.47}], "formation_energy_with_fermi_level_at_valence_band_top_eV": {"+1": -1.96, "0": 0.38, "-1": 3.35, "-2": 6.71}, "formation_energy_with_fermi_level_in_mid_gap_eV": -0.05, "growth_for_these_energies": {"favours_the_defect": "most", "chemical_potentials_from_elements_at_0_K_eV": {"V": -3.79, "Ti": -5.52}, "in_equilibrium_with": ["elemental Bi", "solid Bi₂Ti₄O₁₁ from the Materials Project", "solid Bi₆TiV₂O₁₆ (structure by analogy)"]}, "unpaired_electrons": {"+1": 0, "0": 1, "-1": 2, "-2": 3}, "capture_of_a_carrier": {"charge_before": 0, "captures": "hole", "zero_phonon_line_eV": 2.35, "relaxation_energy_eV": 0.81, "mean_phonon_energy_meV": 68, "huang_rhys_factor": 11.9, "classical_barrier_to_nonradiative_capture_eV": 0.72, "emission_peak_if_radiative_eV": 1.53, "emission_width_at_300_K_eV": 0.6}}, "structure": {"cell": {"a": 16.789, "b": 5.41, "c": 5.464, "beta": 99.33}, "sites": [["Bi", "2a", 0, 0.227, 0], ["Bi", "2a", 0.154, 0.2712, 0.5815], ["Bi", "2a", 0.4459, 0.2464, 0.7437], ["Bi", "2a", 0.7114, 0.25, 0.8803], ["Ti", "2a", 0.3225, 0.2508, 0.2317], ["Ti", "2a", 0.5814, 0.2524, 0.3573], ["Ti", "2a", 0.8346, 0.252, 0.49], ["O", "2a", 0.0782, 0.4896, 0.8176], ["O", "2a", 0.0784, 0.01, 0.3177], ["O", "2a", 0.2183, 0.3041, 0.1861], ["O", "2a", 0.3347, 0.0352, 0.5378], ["O", "2a", 0.3584, 0.4838, 1.0006], ["O", "2a", 0.4656, 0.1856, 0.348], ["O", "2a", 0.5661, 0.4633, 0.6677], ["O", "2a", 0.6004, 0.0267, 0.1244], ["O", "2a", 0.6983, 0.3229, 0.4671], ["O", "2a", 0.8001, 0.0282, 0.2177], ["O", "2a", 0.8276, 0.4515, 0.8026], ["O", "2a", 0.9397, 0.191, 0.5527]], "relaxed_in": "r²SCAN", "starting_structure": "a calculated one from the Materials Project"}, "ground_state": {"method": "r²SCAN", "program": "our DFT code", "energy_above_hull_meV_per_atom": 0, "magnetic_order": "none"}, "notes_on_the_results": {"notes": ["Charges from +1 to −3 were calculated, in a supercell of 152 atoms whose images lie 10.9 Å apart. There, at one mean-value k-point, away from Γ, VASP relaxed 28 defect structures with PBEsol, and then, with r²SCAN, the best at each charge that the defect held. A relaxation stops, often at its first step in the second functional, once it is predicted to gain under 4 meV more in the first or 8 meV in the second, and that gain is counted. One that runs out of steps may have up to 50 meV left. The size correction (after Kumagai and Oba) uses a static permittivity of 51 to 102 by axis. Of three sites it is on the one that is lowest at a charge of +1, by 0.04 and 0.13 eV in PBEsol. Its other charges were started only there, and on another site its levels may differ.", "Aligned by the mean electrostatic potential, HSE06's valence-band top lies 0.55 eV below r²SCAN's, and its conduction-band bottom 0.50 eV above r²SCAN's, whose gap is 2.77 eV with the supercell's settings. These values leave out spin–orbit coupling, which narrows the ground state's gap by 0.13 eV. Unless it is said below, a deep level stays put while those edges move, so its depth changes by that edge's shift.", "The formation energies and levels are from single points in our DFT code with r²SCAN, at the same k-point, on the structures that VASP relaxed: the perfect cell's and the defect's at charges of +1, 0, −1 and −2. The elements' energies are our DFT code's too, as the chemical potentials are. The structures, the spins, the orbitals that decide which states count and the relaxation that follows a capture are VASP's. So are r²SCAN's own gap and band edges above, and the energy by which the perfect crystal traps a carrier, which therefore compares only roughly with the energies here.", "At a charge of +1, it has 6 O at 1.74 to 2.09 Å, where Ti had 6 O at 1.83 to 2.09 Å. At a charge of 0, with one unpaired electron and 86% of the atoms' spin on one V, it has 6 O at 1.74 to 2.08 Å, where Ti had 6 O at 1.83 to 2.09 Å. At a charge of −1, with two unpaired electrons and 86% of the atoms' spin on one V, it has 6 O at 1.91 to 2.04 Å, where Ti had 6 O at 1.83 to 2.09 Å. At a charge of −2, with three unpaired electrons and 71% of the atoms' spin on one V, it has 6 O at 2.00 to 2.10 Å, where Ti had 6 O at 1.83 to 2.09 Å.", "At a charge of 0 the defect can capture a hole from the valence-band top, which frees 2.35 eV. The atoms then move, by 2.7 amu^½ Å in mass-weighted distance, and give 0.81 eV to phonons, so the emission peaks at 1.53 eV. Of that relaxation, 0.20 eV is the correction for the cell's size, mostly for the ions' polarisation beyond it. The motion and its forces are only those within the cell. By the forces that set off that motion, the phonons' mean energy is 68 meV, and so the Huang–Rhys factor is 12. That makes the band 0.55 eV wide at half its height in the cold, and 0.60 eV at 300 K. The two states' parabolas cross 0.72 eV up, which is the classical barrier to capture without light. Any error in HSE06's gap passes into these energies. Stiff modes rule the phonons' mean energy, so the Huang–Rhys factor is a lower bound. This isn't the light of a transition within V's own d or f shells, which wasn't calculated. The hole is taken from its band's edge, though by this method it first traps itself in this crystal, by 0.35 eV, which would lower the zero-phonon line by as much. In our tests in GaN, this method's emission peaks were 0.15 to 0.9 eV too low.", "At a charge of −3 at least one starting structure didn't settle, or rearranged the whole cell, and is left out. Where V has a partly filled d or f shell, its levels are less sure, since r²SCAN misplaces such a shell.", "O₂ is taken as no richer than at 1000 K and 1 bar, and all else is at 0 K. With the Fermi level less than 1.96 eV above the valence-band top, or less than 0.48 eV below the conduction-band bottom, its energy is below zero, so it would form until it had pushed the Fermi level back.", "The level (−1/−2) lies inside r²SCAN's own conduction band, and would leave the gap if it moved with that edge to HSE06's. Only the nearest neighbours are listed, so longer bonds may be left out. In such a compound of Bi and Ti, HSE06's gap may be too wide as well as too narrow, and the levels' depths err with it. The edges' error also passes into the formation energies of charged states, and of those with a shallow or localised carrier.", "The remaining notes are on the crystal's structure and ground state.", "The ground state's band edges weren't searched for again with spin–orbit coupling, so its gap with that may be too wide.", "Without spin–orbit coupling, a wide gap in r²SCAN of an oxide of Bi is typically within about 10% of the measured edge of absorption."]}, "run_times": {"this_property": ["Our DFT code, r²SCAN single point, 6 runs: from 41 s (38 atoms, 24 k-points) to 19 min (152 atoms, 1 k-point, spin-polarised, charged cell) on 4 vCPUs, summing to 50 min.", "Our DFT code, HSE06 single point with band energies (38 atoms, 30 k-points, bands at 4 k-points): 5.2 min on 32 vCPUs (AMD EPYC).", "Our DFT code, r²SCAN single point with band energies (38 atoms, 50 k-points, bands at 4 k-points): 23 s on 16 vCPUs (AMD EPYC).", "Our DFT code, r²SCAN DFPT Γ-point phonons, permittivity and Born charges with their ground state (38 atoms, 40 k-points, further k-points of its own for the field's response): 6.8 min on 16 vCPUs (AMD EPYC).", "Our DFT code, r²SCAN DFPT Γ-point phonons with their ground state (38 atoms, 120 k-points): 25 min on 16 vCPUs (AMD EPYC).", "pydefect, finite-size charge corrections, 29 runs: 2 to 5 s each on 4 vCPUs, summing to 95 s.", "Its runs, timed or not, include those on the perfect crystal, and any on an element, but not those behind its hull of competing phases."]}}